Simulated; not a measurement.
{"formula": "C6H12O2N2", "space_group": "P-1", "property": "Bader charges", "method": {"name": "r²SCAN+rVV10, with Bader's analysis of the density", "program": "our DFT code", "known_error": "In our tests on over 100 crystals, our DFT code's and VASP's mean charges of an element differed by 0.01 e in the median, and by about 0.3 e at most, in perchlorates, where our DFT code's match a calculation with all the electrons."}, "notes": ["Sites are numbered by element in the order of the structure's list, and are given only where an element's atoms differ by 0.05 e or more.", "A Bader charge is not an oxidation state: in a salt it's usually smaller, and in an alloy it also counts how the atoms share the space.", "Our own script averages the atoms' charges, and gives any maximum of the density on a bond between two like atoms of a non-metal or metalloid to those atoms.", "The remaining notes are on the crystal's structure and ground state.", "In a crystal of molecules, the gap in r²SCAN+rVV10 was typically 35 to 45% narrower than by G₀W₀ in our tests."], "caution": "The crystal's structure or ground state is in some doubt; see the notes after the results.", "structure": {"cell": {"a": 5.066, "b": 5.346, "c": 6.978, "alpha": 66.83, "beta": 85.87, "gamma": 72.36}, "sites": [["C", "2i", 0.0441, 0.4418, 0.4154], ["C", "2i", 0.1025, 0.7751, 0.808], ["C", "2i", 0.1901, 0.6259, 0.6592], ["H", "2i", 0.1158, 0.5959, 0.2829], ["H", "2i", 0.2213, 0.2488, 0.4753], ["H", "2i", 0.2778, 0.7628, 0.5254], ["H", "2i", 0.2448, 0.9489, 0.9761], ["H", "2i", 0.3611, 0.4312, 0.7357], ["H", "2i", 0.4994, 0.788, 0.8425], ["O", "2i", 0.1434, 0.1568, 0.1446], ["N", "2i", 0.2991, 0.8361, 0.8825]], "relaxed_in": "r²SCAN+rVV10", "starting_structure": "a measured one from the Crystallography Open Database"}, "values": {"mean_charges_e": {"C": 0.52, "H": 0.18, "O": -1.27, "N": -1.36}, "charges_of_unlike_sites_e": {"C1": 0.04, "C2": 1.53, "C3": -0.01, "H1": 0.01, "H2": 0.0, "H3": 0.04, "H4": 0.5, "H5": 0.04, "H6": 0.49}, "mean_basin_volumes_Å3": {"C": 7.0, "H": 5.0, "O": 15.9, "N": 15.6}}, "ground_state": {"method": "r²SCAN+rVV10", "program": "our DFT code", "energy_above_hull_meV_per_atom": 61, "magnetic_order": "none"}, "notes_on_the_results": {"notes": ["The remaining notes are on the crystal's structure and ground state.", "Its volume ends 9% smaller than in the measured structure from which it began. The calculation leaves out thermal and zero-point expansion.", "Learned potentials relaxed some other structures of this formula and put them higher, and DFT didn't calculate them, so one may still be lower."]}, "run_times": {"this_property": ["Our DFT code, r²SCAN+rVV10 single point with Bader charges (22 atoms, 240 k-points): 13 s on 16 vCPUs (AMD EPYC)."]}}